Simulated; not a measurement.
{"formula": "CdGa4As4Se", "space_group": "R3m", "property": "point defect", "of": {"defect": "Si on Ga's site", "site": ["Ga", "3a", 0, 0, 0.4004]}, "method": {"name": "r²SCAN supercell at one k-point, searched from several starting structures in PBEsol, corrected for its size, and set against HSE06's band edges", "program": "VASP 6.6.1, with our DFT code for the band edges and the permittivity, and pydefect 0.10.1 for the correction"}, "notes": ["Only the nearest neighbours are listed, so longer bonds may be left out."], "caution": "Some of these results are doubtful; see the notes after them.", "structure": {"cell": {"a": 4.042, "c": 50.452}, "sites": [["Cd", "3a", 0, 0, 0], ["Ga", "3a", 0, 0, 0.1964], ["Ga", "3a", 0, 0, 0.4004], ["Ga", "3a", 0, 0, 0.5941], ["Ga", "3a", 0, 0, 0.7984], ["As", "3a", 0, 0, 0.0513], ["As", "3a", 0, 0, 0.2453], ["As", "3a", 0, 0, 0.4493], ["As", "3a", 0, 0, 0.8473], ["Se", "3a", 0, 0, 0.6422]], "relaxed_in": "r²SCAN", "starting_structure": "a calculated one from the Materials Project"}, "values": {"host_band_gap_eV": 1.11, "stable_charges": [1, 0], "transition_levels": [{"charges": "+1/0", "above_valence_band_eV": 1.11, "below_conduction_band_eV": 0.0, "kind": "shallow donor"}], "formation_energy_with_fermi_level_at_valence_band_top_eV": {"+1": -0.55, "0": 0.56}, "formation_energy_with_fermi_level_in_mid_gap_eV": 0.01, "growth_for_these_energies": {"favours_the_defect": "most", "chemical_potentials_from_elements_at_0_K_eV": {"Si": 0.0, "Ga": -0.66}, "in_equilibrium_with": ["the phases into which the crystal would decompose, in its place", "solid GaAs from the Materials Project", "solid SiAs (structure by analogy)"]}}, "ground_state": {"method": "r²SCAN", "program": "our DFT code", "energy_above_hull_meV_per_atom": 24, "magnetic_order": "none"}, "notes_on_the_results": {"notes": ["Charges from +1 to −1 were calculated, in a supercell of 70 atoms whose images lie 10.7 Å apart. There, at one mean-value k-point, away from Γ, VASP relaxed 13 defect structures with PBEsol, and then, with r²SCAN, the best at each charge that the defect held. A relaxation stops, often at its first step in the second functional, once it is predicted to gain under 4 meV more in the first or 8 meV in the second, and that gain is counted. One that runs out of steps may have up to 50 meV left. The size correction (after Kumagai and Oba) uses a static permittivity of 13.3 to 13.4 by axis. Of three sites it is on the one that is lowest at a charge of +1, by 0.15 and 0.28 eV in PBEsol. Its other charges were started only there, and on another site its levels may differ. Of the four sites that Ga has, only three were calculated.", "Aligned by the mean electrostatic potential, HSE06's valence-band top lies 0.16 eV below r²SCAN's, and its conduction-band bottom 0.22 eV above r²SCAN's, whose gap is 0.73 eV with the supercell's settings. Unless it is said below, a deep level stays put while those edges move, so its depth changes by that edge's shift.", "The level (+1/0) is shallow: no deeper state of its electron was found by a search that began in PBEsol, and a hydrogen-like model with a calculated band mass of 0.072 free-electron masses binds it by under 0.01 eV.", "At a charge of +1, it has 4 As at 2.40 Å, where Ga had 4 As at 2.47 Å.", "These energies put the crystal 24 meV per atom above its competing phases of other formulas, which is within the functional's error, so it is taken as level with them, which narrows the chemical potentials' range or fixes them.", "At a charge of −1 the extra electrons spread widely from each of the search's usual starting structures that settled in PBEsol, whose conduction band lies too low. So four distorted starting structures were relaxed again at a k-point where that band lies 0.50 eV higher. The lowest structure that kept those electrons localised was relaxed in r²SCAN at the usual k-point, and kept them there too.", "With the Fermi level at the valence-band top, the formation energy is 3.18 eV at a charge of −1. By these runs that charge is never stable, and in a larger cell the defect may not keep it.", "With the Fermi level less than 0.55 eV above the valence-band top its energy is below zero, so it would form until it had pushed the Fermi level back.", "The remaining notes are on the crystal's structure and ground state.", "At its size, the gap in r²SCAN is typically 20 to 40% too narrow, by our tests, and can be under half the real one."], "on_the_method": {"known_error": "Twenty donors' levels were 0.15 eV from measured ones on average, but the seven deeper than 0.1 eV were 0.4 off and the worst 1.4; formation energies were 0.5 eV off for Schottky and Frenkel pairs, nearly all in halides, and a like calculation of neutral oxygen vacancies was 0.8 eV off."}}, "run_times": {"this_property": ["Our DFT code, r²SCAN single point (10 atoms, 49 k-points): 10 s on 4 vCPUs (AMD EPYC).", "Our DFT code, HSE06 single point with band energies (10 atoms, 100 k-points, bands at 1 k-point): 60 min on 16 vCPUs (AMD EPYC).", "Our DFT code, r²SCAN single point with band energies (10 atoms, 100 k-points, bands at 4 k-points): 12 s on 4 vCPUs (AMD EPYC).", "Our DFT code, r²SCAN DFPT Γ-point phonons, permittivity and Born charges with their ground state (10 atoms, 196 k-points, further k-points of its own for the field's response): 2.5 min on 16 vCPUs (AMD EPYC).", "pydefect, finite-size charge corrections, 13 runs: 2 to 3 s each on 4 vCPUs (AMD EPYC), summing to 27 s.", "Its runs, timed or not, include those on the perfect crystal, and any on an element, but not those behind its hull of competing phases."]}}